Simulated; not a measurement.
{"formula": "KZn2NpCl8", "space_group": "R-3", "property": "relaxed structure and formation energy", "method": {"name": "r²SCAN+U (U = 1 eV on Np)", "program": "dft", "known_error": "On 18 oxides and halides of Np and Pu in our tests, each left out of the fit of its elements' energies, it missed measured formation enthalpies by 0.04 eV per atom on average, but, partly against estimated enthalpies, it put some halides 0.05 to 0.27 too low."}, "notes": ["A learned potential took the relaxation's first steps, and DFT finished it. No distortion of lower symmetry was looked for, except any that an order of spins or orbitals brings, so the crystal may be unstable against one.", "The values with spin–orbit coupling rest on a further run, with no atom moved and the spins started along c. All the others leave it out.", "The hull is built from a list of measured and predicted phases of these elements, in the same method. Most of those were relaxed by a learned potential and then loosely by DFT, which in a few left the potential's cell as it was.", "The energies of the metals with a U, and of O₂, F₂ and Cl₂, each have a shift that is fitted to measured formation enthalpies.", "In our tests on halides, partly against estimated enthalpies, the method favoured trivalent Np too much, by up to 0.25 eV per atom, which bears on the energy above the hull.", "A label such as Cl1 counts that element's sites, in the structure's order.", "The formation energy is relative to bcc K, hcp Zn, Np's fitted energy and Cl₂'s fitted energy.", "Our list of phases has no other structure of this formula, so none was compared.", "The moments on neptunium are the spins alone, without the orbital moment, which opposes the spin and is usually as large or larger. The real moments on neptunium, and their order, may be quite different, or they may vanish.", "Neptunium has no stable isotope, so this crystal is radioactive.", "The formation energy isn't corrected for spin–orbit coupling.", "In our tests on NpO₂ and PuO₂, the gap in r²SCAN+U was 0.9 to 1.4 eV too narrow (against the measured gaps in McCleskey et al., J. Appl. Phys. 113, 013515, 2013).", "r²SCAN+U can choose the wrong magnetic order, or give one to a crystal that really has none."], "caution": "Some of these results are doubtful; see the notes after them.", "values": {"formation_energy_eV_per_atom": -1.828, "energy_above_hull_meV_per_atom": 60, "band_gap_eV": 2.88, "gap_is_direct": true, "least_direct_gap_eV": 2.88, "density_g_per_cm3": 3.41, "volume_Å3_per_atom": 28.0, "magnetic_order": "ferromagnetic", "kind_of_order_is_decided_in_this_method": false, "net_moment_μB_per_formula_unit": 4.0, "band_gap_with_spin_orbit_eV": 2.84, "dimensions_of_bonding": 3, "is_polar": false, "nearest_neighbours_Å": {"Zn–Cl": 2.18, "Np–Cl": 2.77, "K–Cl": 3.69}, "neighbours": {"K": "12 Cl (6 at 3.69 and 6 at 3.70 Å) [KCl₁₂ cuboctahedron]", "Zn": "4 Cl (1 at 2.18 and 3 at 2.30 Å) [ZnCl₄ tetrahedron]", "Np": "6 Cl at 2.77 Å [NpCl₆ octahedron]", "Cl1": "1 Zn at 2.18 Å and 3 K at 3.70 Å", "Cl2": "1 Zn at 2.30 Å, 1 Np at 2.77 Å and 1 K at 3.69 Å"}, "lowest_mixture_of_other_formulas": [{"formula": "ZnCl2", "space_group": "I-42d", "share_of_atoms": 0.5, "formation_energy_eV_per_atom": -1.365, "structure_is_from": "the Materials Project"}, {"formula": "K2NpCl5", "space_group": "Pnma", "share_of_atoms": 0.333, "formation_energy_eV_per_atom": -2.386, "structure_is_by_analogy": true}, {"formula": "NpCl3", "space_group": "P6_3/m", "share_of_atoms": 0.167, "formation_energy_eV_per_atom": -2.461, "structure_is_from": "the Materials Project"}], "energy_above_that_mixture_meV_per_atom": 60}, "structure": {"cell": {"a": 6.408, "c": 28.347}, "sites": [["K", "3a", 0, 0, 0], ["Zn", "6c", 0, 0, 0.2557], ["Np", "3b", 0, 0, 0.5], ["Cl", "6c", 0, 0, 0.3326], ["Cl", "18f", 0.0087, 0.3262, 0.8919]], "relaxed_in": "r²SCAN+U (U = 1 eV on Np)", "before_relaxation": {"source": "a calculated one from the Alexandria database", "space_group": "R-3", "cell": {"a": 6.483, "c": 29.646}, "sites": [["K", "3a", 0, 0, 0], ["Zn", "6c", 0, 0, 0.252], ["Np", "3b", 0, 0, 0.5], ["Cl", "6c", 0, 0, 0.3263], ["Cl", "18f", 0.0025, 0.3299, 0.8897]]}}, "notes_on_the_results": {"notes": ["The lowest orders that were compared lie within 1 meV per magnetic atom of each other, so in this method the crystal would order only below about 10 K, if at all, unless other pairs of spins couple more strongly.", "Through its 4 Cl, Zn shares corners with 3 Np. Through its 6 Cl, Np shares corners with 6 Zn. That count leaves out K.", "The magnetic order is undecided, since the lowest states are too close to rank with confidence.", "Occupations of the f shells' natural orbitals, out of 1 for each spin, with U = 1 eV on Np: Np, majority 1.00 × 4, 0.04 × 2, 0.01 and minority 0.04 × 2, 0.03, 0.01 × 3, 0.00. These 5f orbitals are found without spin–orbit coupling, which would mix them, so the real states are combinations of them.", "The electrons with a U may settle in several states, and this is the lowest that a search found in this cell.", "The band gap is direct, at Γ. Both edges of the gap belong to the majority spin. The conduction bands are as low at the zone-boundary point k = (0, 0, 1.5), to within 0.01 eV. Here k is in the reciprocal axes of the conventional cell."]}, "run_times": {"relaxation_and_ground_state": ["The learned potential PET-OMat, first guess at the structure, which DFT may not use (12 atoms): 8 s on 4 vCPUs (Intel Xeon).", "r²SCAN+U single point, 6 runs (spin-polarised): from 9 s (12 atoms, 25 k-points, light settings) to 55 s (24 atoms, 16 k-points, light settings) on 4 vCPUs, summing to 4.0 min.", "r²SCAN+U single point, 2 runs (24 atoms, 16 k-points, spin-polarised, light settings): 34 to 44 s each on 16 vCPUs (Intel Xeon).", "r²SCAN+U search for the lowest filling of the orbitals, 2 runs (12 atoms, 16 k-points, spin-polarised, light settings): 26 to 34 s each on 4 vCPUs (Intel Xeon).", "r²SCAN+U relaxation, 4 runs (spin-polarised): from 56 s (12 atoms, 108 k-points, 2 steps) to 99 s (24 atoms, 98 k-points, 2 steps) on 16 vCPUs (Intel Xeon), summing to 5.6 min.", "r²SCAN+U single point with band energies, 2 runs (12 atoms, 196 k-points, spin-polarised): 29 s (bands at 29 k-points) and 61 s (bands at 51 k-points) on 16 vCPUs (Intel Xeon).", "r²SCAN+U single point with band energies (12 atoms, 25 k-points, bands at 15 k-points, spin-polarised): 42 s on 4 vCPUs (Intel Xeon).", "r²SCAN+U+SOC single point with band energies (12 atoms, 25 k-points, bands at 15 k-points): 51 s on 16 vCPUs (Intel Xeon).", "Together these used 2.8 vCPU-hours."]}}